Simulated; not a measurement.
{"formula": "Rb3MnBr5", "space_group": "I4/mcm", "property": "magnetic ordering temperature, exchange couplings and magnons", "method": {"name": "r²SCAN+U+rVV10 (U = 1.7 eV on Mn) fit to collinear orders' energies, with a classical Monte Carlo", "program": "The DFT code and UppASD 6.0.2", "known_error": "On oxides and fluorides with a U it was mostly too low, and came within a quarter of the measured ordering temperature for 7 of 9 in our first test but only 1 of 11 in a second, where it gave 0.1 to 2 times the measured one, and it was far too high for a ferromagnetic iodide."}, "notes": ["These values belong to the calculated collinear order, which may well not be the real one, and another order would have others.", "The couplings are from the energies of collinear orders, with the relaxed crystal held. 10 runs were made, in cells of up to 36 atoms. The k-meshes have 8 to 16 points.", "The magnons are from linear spin-wave theory without anisotropy.", "The Curie–Weiss temperature is much rougher than an ordering temperature, and can have the wrong sign where couplings compete.", "A coupling's neighbours are the number of such pairs that an atom of its first site has, on average.", "With the same couplings, quantum spins S would have mean-field and Curie–Weiss temperatures (S + 1)/S times as large as these classical ones.", "With a U the couplings and magnons may still be too strong. Classical spins order too low, which can hide that in the temperature.", "The remaining notes are on the crystal's structure and ground state.", "In our tests on five chlorides and bromides, the gap in r²SCAN with a U was up to 1.5 eV too narrow.", "r²SCAN+U+rVV10 can choose the wrong magnetic order, or give one to a crystal that really has none."], "caution": "The crystal's structure or ground state is in some doubt; see the notes after the results.", "structure": {"cell": {"a": 9.023, "c": 15.232}, "sites": [["Rb", "4a", 0, 0, 0.25], ["Rb", "8h", 0.1539, 0.6539, 0], ["Mn", "4b", 0, 0.5, 0.25], ["Br", "4c", 0, 0, 0], ["Br", "16l", 0.1541, 0.6541, 0.3504]], "relaxed_in": "r²SCAN+U+rVV10 (U = 1.7 eV on Mn)", "starting_structure": "a calculated one from the Materials Project"}, "values": {"neel_temperature_K": 1.2, "mean_field_temperature_K": 1.7, "curie_weiss_temperature_K": -1.7, "model_keeps_the_order": true, "magnon_bandwidth_meV": 0.18, "fastest_magnon_speed_km_per_s": 0.15, "slowest_magnon_speed_km_per_s": 0.08, "mean_spins_with_what_they_induce_μB": {"Mn": 5.0}, "chief_couplings": [{"pair": "Mn–Mn", "distance_Å": 6.38, "neighbours": 4, "spins": "opposed", "J_meV": -0.05}, {"pair": "Mn–Mn", "distance_Å": 7.62, "neighbours": 2, "spins": "opposed", "J_meV": -0.12}]}, "ground_state": {"method": "r²SCAN+U+rVV10", "program": "dft", "energy_above_hull_meV_per_atom": 13, "magnetic_order": "antiferromagnetic", "kind_of_order_is_decided_in_this_method": false}, "notes_on_the_results": {"notes": ["They are fitted to E = −Σ J e·e over pairs of unit vectors, so a positive J favours parallel spins. There are 3 couplings, out to 9.0 Å, which take in those of longer bonds. Of the couplings, 1 is too small to tell from none, and taken as none. The fit misses the energies by 0.01 meV per spin, where those energies span 0.45 meV per spin.", "All of one atom's couplings add up to: Mn +0.44 meV. In such a sum each counts as positive where it favours this order. In the model, parallel spins lie 0.44 meV per spin above this order, with the structure held.", "In the model this order is stable against every small turn, so no spiral, canting or other order lies lower.", "The remaining notes are on the crystal's structure and ground state.", "The magnetic order is undecided, since the lowest states are too close to rank with confidence.", "The gap depends on the order: in r²SCAN+U+rVV10 and on the same k-points, another state, with a net moment of 5.0 μB per formula unit, has a gap that is 0.15 eV narrower."]}, "run_times": {"this_property": ["r²SCAN+U+rVV10 single point, 2 runs (18 atoms, 16 k-points, spin-polarised): 34 to 39 s each on 4 vCPUs (Intel Xeon).", "r²SCAN+U+rVV10 single point, 8 runs (36 atoms, spin-polarised): from 12 s (8 k-points) to 35 s (15 k-points) on 16 vCPUs (Intel Xeon), summing to 3.0 min.", "UppASD, classical Heisenberg Monte Carlo temperature scan with the model's ground state and spin waves (2 spins and 6 couplings per cell, supercells of some thousands of spins): 12 s on 16 vCPUs (Intel Xeon).", "Together these used 56 vCPU-minutes."]}}